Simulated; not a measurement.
{"formula": "C7H9N", "space_group": "C2/c", "property": "band gap", "method": {"name": "HSE06, without phonons or spin–orbit coupling, but for the values that name the coupling", "program": "dft", "known_error": "In our tests on crystals of molecules or rare-gas atoms, HSE06's gap was 2 to 4.6 eV narrower than our G₀W₀'s and 3.8 narrower than one measured band gap, though 0.3 above one edge of absorption."}, "notes": ["Coordinates of k are in the reciprocal axes of the conventional cell."], "values": {"band_gap_eV": 4.72, "gap_type": "indirect", "valence_top_at": "Γ", "conduction_bottom_at": "zone-boundary point k = (1, 0, 0)", "least_direct_gap_eV": 4.93, "least_direct_gap_at": "zone-boundary point k = (1, 0, 0)", "band_gap_with_spin_orbit_eV": 4.72}, "structure": {"cell": {"a": 12.901, "b": 6.223, "c": 9.229, "beta": 127.75}, "sites": [["C", "4e", 0, 0.1156, 0.25], ["C", "8f", 0.0833, 0.2201, 0.9039], ["C", "8f", 0.0886, -0.0039, 0.9127], ["C", "8f", 0.1847, 0.1169, 0.5912], ["H", "4e", 0, 0.2906, 0.25], ["H", "8f", 0.1496, 0.3142, 0.0277], ["H", "8f", 0.1624, 0.0851, 0.686], ["H", "8f", 0.1812, 0.2903, 0.5717], ["H", "8f", 0.2151, 0.4384, 0.3429], ["N", "4e", 0, 0.669, 0.25]], "relaxed_in": "r²SCAN+rVV10", "starting_structure": "a measured one from the Crystallography Open Database"}, "ground_state": {"method": "r²SCAN+rVV10", "program": "dft", "energy_above_hull_meV_per_atom": 128, "band_gap_eV": 3.84, "magnetic_order": "none"}, "notes_on_the_results": {"notes": ["Spin–orbit coupling doesn't change the gap in r²SCAN on this structure, and so is taken not to change HSE06's.", "The remaining notes are on the crystal's structure and ground state.", "Its volume ends 8% smaller than in the measured structure from which it began. The calculation leaves out thermal and zero-point expansion."]}, "run_times": {"this_property": ["HSE06 single point with band energies (34 atoms, 18 k-points, bands at 5 k-points): 17 s on 16 vCPUs (Intel Xeon).", "r²SCAN single point (34 atoms, 36 k-points): 12 s on 4 vCPUs (Intel Xeon).", "r²SCAN single point (34 atoms, 144 k-points): 9 s on 16 vCPUs (Intel Xeon).", "r²SCAN single point with band energies, 3 runs (34 atoms, 36 k-points): from 3 s (bands at 15 k-points) to 13 s (bands at 28 k-points) on 16 vCPUs, summing to 21 s.", "r²SCAN+SOC single point with band energies (34 atoms, 36 k-points, with a search for the band edges over many further k-points): 16 s on 16 vCPUs (Intel Xeon).", "Together these used 18 vCPU-minutes.", "Of these, the runs added for a study of the band edges with spin–orbit coupling (methods run: r²SCAN, r²SCAN+SOC) used 13 vCPU-minutes.", "A calculation may also rest on runs that weren't added for it."]}}